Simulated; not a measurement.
{"film": "Rh", "face": "Rh(111)", "precursor": "Rh(cod)Cp", "co_reactants": ["CH3OH"], "abbreviations": {"cod": "1,5-cyclooctadiene, C8H12", "CpH": "cyclopentadiene, C5H6", "Cp": "cyclopentadienyl, C5H5"}, "about": "A calculated cycle of thermal atomic layer deposition (ALD), in growth on one face of the film itself, so it says nothing of nucleation on another material. Its values are calculated, and use a measurement only where they say so. The precursor and the process may never have been tried, and volatility wasn't calculated. * marks an adsorbed species, (g) a gas and (s) a solid. Formulas show which atoms are joined, and no multiple bonds.", "caveat": "In rev-vdW-DF2's tests of this slab with Cl, CO and an adatom, a finer k-mesh than the energies' moved an energy of adsorption by up to 0.01 eV (0.6%), a wider cell (where the site was the same) by 0.04 eV (2.1%), and more held layers by 0.06 eV (3.0%), where the percentages are of those energies' mean size. The clean slab has no moment in rev-vdW-DF2, but r²SCAN+rVV10 has a magnetic state that is 3 meV an atom lower, which isn't used.", "series": ["Thermal ALD on Rh(111) with CH3OH, in which the metal's precursor changes", "Thermal ALD on Rh(111) from Rh(cod)Cp, in which the co-reactant changes", "Thermal ALD from Rh(cod)Cp and CH3OH, in which the film or its face changes"], "conditions": "Rh(cod)Cp at 10 Pa for 2 s, then CH3OH at 100 Pa for 10 s, each followed by 5 s in vacuum.", "method": {"slab": "The slab was cut from the crystal at rev-vdW-DF2's lattice (a = 3.811 Å), and is 6.6 Å thick, with its lowest 50% of atoms held.", "dft": "Plane-wave PAW DFT in our DFT code. Each adsorbed fragment and each step was calculated alone on a slab about 11 to 14 Å wide. Learned potentials proposed poses and paths, and rev-vdW-DF2 gave the structures and the adsorbates' harmonic vibrations. r²SCAN+rVV10, optB88-vdW and RPBE are single points on those. optB88-vdW is close kin to rev-vdW-DF2, so their agreement shows little. RPBE has no dispersion, and can leave a molecule unbound on those structures, which acts as a false barrier to its landing, so its kinetics means little for bulky precursors.", "network": "The steps were listed by rule: the loss of each ligand, the scissions of small fragments, chosen transfers of H and of ligands, and the ways to volatile products. A step outside that list may be faster. A metal complex or silane that any of our cycles doses is taken only in the pose in which it lands, even where a step makes it on the face. Some have a form that is lower by 0.2 to about 2 eV, so such a step can be far too slow. A larger ligand breaks down only by the one or two routes that a rough search with the learned potential PET-MAD found easiest, and takes H in one order. That choice matters: for one Ru precursor, adding other cycles' carbon fragments cut the growth 7 to 600 times, and the precursor's own deposition thousands of times.", "rates": "Harmonic transition-state theory, on the adsorbates' own modes less a saddle's lowest, with those under 50 cm⁻¹ raised to that, and ideal gases with their full entropy. There's no tunnelling, and equivalent paths count once. Diffusion and a molecule's landing in its adsorbed state are assumed to have no barrier. An atom joins or leaves a solid, with no barrier, as a bare adatom. On a flat face a lone one usually lies well above the solid, so the last ligand may leave more easily at a real step or island. A metal atom can also do so with one of the face's O, as at a kink, and in a further run with one halogen. Either can give etching, which may or may not be real. Where DFT's layers of a compound film's own elements, or of Al or Zn, gather into islands, atoms also pass straight between those and the solids, which can speed etching as well as growth, though a step's values are a lone adatom's. Other atoms first have to leave theirs.", "simulation": "Our own mean-field rate equations, with 15 sites a nm² and nothing fitted to measurements, ran from the clean face for up to 100 cycles. Residues can go on building up for thousands, so even a growth that isn't marked as still changing may later fall, or stop. By-products never return, one with a metal, Si or B but no C or H leaves no faster than its vapour pressure in that functional allows (where it isn't also a reactant, and the calculated solids and 100 Pa of O2 can make it up; RPBE's is often many powers of ten above the others', and can give false etching), and the face keeps its structure. In a cycle, residues stay on top and block the face, and a solid that their chemical potentials favour is only noted. The precursor was also run by itself, on the steps that all its cycles on this face share, and once more with its metal's carbides, nitrides, oxides and phosphides free to grow and one atomic layer of the film within reach. Any carbon of its own can also become graphite, with no barrier, in a third such run, and in no other. In those three its own O, and its N except on a nitride, are crowded as its other fragments are. No other solid has a surface of its own, so the model can miss the growth of an oxide that ends a real window. The cycles ended sooner only where they repeated exactly, or were very slow to integrate. Any others are marked as still changing if their deposit varied by over 5% plus 0.005 atoms a nm² in the last 30, unless they swing. A swing's mean can depend on the time steps. Bare foreign adatoms that are under 1e-20 a site name no solid, unless the face also holds islands of them, or bare carbon chains.", "crowding": "A fragment's binding weakens as in DFT's layers of it, or of one with the same two or more atoms other than H, and steeply beyond the densest, which a small cell can make too sharp for a large ligand. Any other, and NH3, is raised by the layer's spreading pressure times its van der Waals footprint, and if it's volatile by at most its binding. Any attraction in DFT's layers is left out, unless single atoms gather into islands. A gas with a calculated vapour pressure counts as volatile above 1e-4 Pa, a sharp switch that can itself start or stop the growth. Only this cycle's own layers lend their curves, so another cycle on this face may crowd the same fragment differently. A molecule that may lie on top of the layer takes almost no room, so one that evaporates slowly can pile up past a layer. A metal complex's saddle is raised as its reactants are, and any other by the mean of its two sides. There are no hydrogen bonds between unlike species, so NH3 and H2O are hindered too much. In 5678 of our rev-vdW-DF2 calculations of a fragment or a saddle in a layer of another, made after this rule was chosen, the mean rise was 0.52 eV, and 0.80 eV by this rule, whose mean error was 0.50 eV (77% of the rises' mean size). 40% of those layers were of O, CO, Cl or F, and 75% on pure metals. A full layer can jam, since a step's products need their whole size in it, which can give a false lack of growth. Growth can be very sensitive to those sizes: making one residue 7% smaller cut one cycle's a hundredfold, and giving fragments that differ only in H their own sizes, in place of one, moved some onsets by over 200 K, in several functionals alike. The model also assumes that H crowds only H, that bare metal atoms crowd only each other, that a co-reactant's own O, N, halogen, Si, B, Al or Zn species crowd only each other (but for O beside a halide or oxide precursor), and that all the rest crowd each other. In DFT's layers those groups do crowd each other. The assumption stands in for a real layer's defects and for reactions on top of it, so the groups' amounts can add up to more than a real face holds. One further run has a single group. Where a layer was calculated in two cells, and its lone fragment binds more strongly in the wider one than in the narrower, that gain counts as part of the crowding here, also for the fragments that take its curve, and so isn't in the printed steps."}, "checks_against_measurements": ["This model missed our pass mark against published processes (70% of each outcome right, and temperatures within 50 K, better than guessing their median and 75% in order). So did an earlier version, whose cases guided its changes. It ran at its own doses, on flat faces, and is fitted to no case, but wasn't built blind to any. Growth counted, self-limited or not, at any temperature that the paper tried, unless one foreign solid stayed favoured. The figures are rev-vdW-DF2's. Its new cases are too few for a pass. Of 6 processes that grew the metal, it grew it in 3, but all of those are just old cases with one more dose. In 6 that grew an oxide or a nitride, it grew no metal, but nothing else either. For 7 precursors, its temperatures of decomposition were a mean 219 K from the published ones (42% of the absolute temperature; +162 K with its sign), or 120 K (23%; +40 K) if their carbon can become graphite, against 85 K for guessing their median. Many of the published ones are only upper bounds, and one is disputed. On the old cases, which are no test of the changes, it grew the metal in 19 of the 24 that did (RPBE in 4, and rev-vdW-DF2 in 2 if every adsorbate crowds every other), and wrongly in 3 of the 11 that didn't. It was off by 78 K (16%; +58 K) in 18 lowest reported temperatures of growth, against 47 K for guessing, and by 267 K (50%; +255 K) in 8 of decomposition, or 126 K (24%; +37 K) with graphite, against 86 K. Temperatures outside 50 to 650 °C count as those ends, and without graphite 9 of the 15 precursors didn't decompose below 650 °C. Most of the processes that grew the metal burn the ligands of Ru, Rh or Ir, and none confirms the model's growth from a chloride, or of a silicide or an aluminide.", "Against the tabulated enthalpies of 26 whole reactions of 12 precursors (halides, carbonyls and RuO₄), for each molecule of precursor, the mean absolute error was 1.57 eV (47% of the mean size) in rev-vdW-DF2, 1.59 (47%) in r²SCAN+rVV10, 1.94 (57%) in optB88-vdW and 1.76 (52%) in RPBE. Every one was too far uphill in every method, so the methods' spread doesn't show this error. VASP repeated three of them in all but RPBE, and was a further 0.05 to 0.36 eV uphill (2% to 13% of the error). In rev-vdW-DF2, 93 differences between them of over 0.3 eV (5.1 on average) were 15% off, and 95% had the right sign. So rev-vdW-DF2 missed our pass mark (0.5 eV and 15%). For 3 that burn two precursors' ligands, the mean absolute error was 5.53 eV (8.9% of the mean size) in rev-vdW-DF2, 4.46 (7.1%) in r²SCAN+rVV10, 5.67 (9.1%) in optB88-vdW and 4.88 (7.8%) in RPBE. So rev-vdW-DF2 missed our pass mark (the same).", "Against 15 barriers of small molecules on Ru, Rh, Ir and NiAl, derived from measurements (three are those of functionals that match molecular beams, one of them RPBE), the mean absolute error was 0.41 eV (46% of the mean size) in rev-vdW-DF2, 0.50 (55%) in r²SCAN+rVV10, 0.35 (39%) in optB88-vdW and 0.16 (18%) in RPBE. On average rev-vdW-DF2 put the 7 from the gas 0.56 eV (77%) too low, the 5 splittings on the surface 0.29 eV (31%) too low and the 3 recombinations 0.28 eV (22%) too high. In rev-vdW-DF2, 29 differences between them of over 0.2 eV (0.87 on average) were 58% off, and 86% had the right sign. So rev-vdW-DF2 missed our pass mark (0.2 eV and 25%, with differences under 50% off and 85% right in sign). RPBE met it. Trends between faces are barely tested. No measured case had a halogen, a precursor or a large ligand, or was on Mo or a silicide.", "Against 9 binding energies of H, O and small molecules on Ru, Rh and Ir, derived from measurements, the mean absolute error was 0.33 eV (29% of the mean size) in rev-vdW-DF2, 0.49 (43%) in r²SCAN+rVV10, 0.33 (29%) in optB88-vdW and 0.29 (25%) in RPBE. In rev-vdW-DF2, all of them were too strong. RPBE's error is mostly that of NH₃ and two alkanes, which it binds too weakly or not at all. In rev-vdW-DF2, 7 differences between them of over 0.2 eV (0.61 on average) were 25% off, and 100% had the right sign. So rev-vdW-DF2 missed our pass mark (0.2 eV and 25%, with differences under 50% off and 85% right in sign). Trends between faces are barely tested. No measured case had a halogen, a precursor or a large ligand, or was on Mo or a compound."], "this_network": {"fragments": 79, "steps": {"with a saddle": 108, "with an estimated top": 3}, "layers": 13}, "how_steps_are_given": "Each functional's list is the reaction energy and the barrier (electronic, in eV), and log10 of the rate constant per second at 200, 300 and 400 °C. All are for the bare face, and count from reactants that lie apart, so crowding changes them. A rate is the constant times each reactant's coverage, and a landing's is for one site at its dose's pressure. The bonds and the prefactor are rev-vdW-DF2's, and the prefactor goes with the electronic barrier at 300 °C. The lists of fastest steps rank only scissions, chosen transfers and desorption, and not additions or most other reverse steps, which may be faster.", "cycle": {"simulation": "rev-vdW-DF2's at 400 °C", "outcome": "no growth of Rh, with solid C favoured", "route": "A closed route for one unit of film, which doesn't run at any useful rate. It's pieced together from the commonest steps in any of that simulation's cycles, with a preference for taking up a co-reactant and for ordinary by-products.", "net": {"reaction": "Rh(cod)Cp(g) + 1/4 CH3OH(g) → Rh(s) + cod(g) + CpH(g) + 1/4 CO(g)", "electronic energy, and free energy at 200, 300 and 400 °C with each gas at 1 bar, in eV": {"rev-vdW-DF2": [0.65, -0.31, -0.5, -0.68], "r²SCAN+rVV10": [0.81, -0.15, -0.34, -0.52], "optB88-vdW": [0.54, -0.42, -0.61, -0.79], "RPBE": [0.32, -0.64, -0.83, -1.02]}, "agreement": "The functionals agree on the sign at 300 °C, where they differ by up to 0.49 eV, or 86% of its mean size.", "by_other_methods": {"about": "Enthalpy at 298 K, partly from measurement. The gases and the solid's free atoms are in each method, in Gaussians, with rev-vdW-DF2's vibrations. The atoms condense by their elements' measured enthalpies of sublimation (CRC Handbook, 2000), and a compound forms from its elements in rev-vdW-DF2. It has no spin–orbit coupling, whose lowering of a heavy atom would put deposition further downhill. No rate or simulation uses it. Against the tabulated enthalpies of 12 reductions of gaseous halides and oxides by H₂, the mean absolute error was 0.46 eV (20% of the mean size) in ωB97M-V, 0.55 (23%) in ωB97M(2) and 0.35 (15%) in CCSD(T). So ωB97M-V missed our pass mark (0.5 eV and 15%). On the 26 reactions by which the slabs' methods were checked, the mean absolute error was 0.72 eV (21% of the mean size) in ωB97M-V, 0.85 (25%) in ωB97M(2) and 0.32 (9.4%) in CCSD(T). On the 3 that burn ligands, the mean absolute error was 1.68 eV (2.7% of the mean size) in ωB97M-V, 1.68 (2.7%) in ωB97M(2) and 0.32 (2.1%) in CCSD(T) (on the 1 that gave a value). No scored case had Rh or Ir.", "enthalpy_at_25_°C_eV": {"CCSD(T)": 0.58, "ωB97M-V": 0.05, "ωB97M(2)": 0.83}}}, "doses": [{"dose": "Rh(cod)Cp", "sum": "Rh(cod)Cp(g) + 1/5 CCHCHCHCCHCHC* → Rh(s) + cod(g) + CpH(g) + 4/5 C2*", "steps": [{"step": "Rh(cod)Cp(g) → Rh(cod)(Cp)*", "rev-vdW-DF2": [-1.54, 0.0, 3.7, 3.6, 3.6], "r²SCAN+rVV10": [-1.93, 0.0, 3.7, 3.6, 3.6], "optB88-vdW": [-1.51, 0.0, 3.7, 3.6, 3.6], "RPBE": [0.18, 0.18, -3.3, -2.9, -2.5]}, {"step": "Rh(cod)(Cp)* → Rh(cyclo[CCHCHCHCH])(cod)* + H*", "rev-vdW-DF2": [-1.94, 0.51, 8.7, 9.4, 10.0], "r²SCAN+rVV10": [-2.09, 0.53, 8.5, 9.3, 9.8], "optB88-vdW": [-1.91, 0.46, 9.2, 9.8, 10.3], "RPBE": [-1.05, 0.65, 7.2, 8.2, 8.9], "bonds_at_the_saddle": "C–H 1.43 Å", "log10_prefactor": 13.9}, {"step": "Rh(cyclo[CCHCHCHCH])(cod)* → Rh(cod)* + cyclo[CCHCHCHCH]*", "rev-vdW-DF2": [0.57, 0.72, 5.7, 7.0, 7.9], "r²SCAN+rVV10": [0.56, 0.74, 5.5, 6.8, 7.8], "optB88-vdW": [0.55, 0.67, 6.2, 7.4, 8.3], "RPBE": [0.36, 0.54, 7.6, 8.6, 9.2], "bonds_at_the_saddle": "Rh–C 3.29 Å", "log10_prefactor": 13.3}, {"step": "Rh(cod)* → Rh* + cod*", "note": "Its top is the highest of several saddles.", "rev-vdW-DF2": [0.93, 1.46, -2.6, 0.0, 1.8], "r²SCAN+rVV10": [0.78, 1.32, -1.0, 1.3, 2.9], "optB88-vdW": [1.02, 1.5, -3.0, -0.3, 1.5], "RPBE": [1.67, 2.2, -10.4, -6.4, -3.7], "bonds_at_the_saddle": "Rh–C 2.52 Å", "log10_prefactor": 12.9}, {"step": "cod* → cod(g)", "rev-vdW-DF2": [2.06, 2.06, -3.5, 0.4, 3.1], "r²SCAN+rVV10": [2.57, 2.57, -9.0, -4.1, -0.8], "optB88-vdW": [1.95, 1.95, -2.3, 1.3, 3.9], "RPBE": [-0.06, 0.0, 13.0, 13.1, 13.1], "log10_prefactor": 18.5}, {"step": "CCHCHCHCCHCHC* → CHCHCHC* + CCHCHC*", "times": "1/5", "rev-vdW-DF2": [0.26, 1.37, -0.4, 2.1, 3.9], "r²SCAN+rVV10": [0.2, 1.45, -1.3, 1.3, 3.2], "optB88-vdW": [0.35, 1.34, -0.1, 2.3, 4.1], "RPBE": [0.24, 1.23, 1.1, 3.3, 4.9], "bonds_at_the_saddle": "C–C 1.98 Å", "log10_prefactor": 14.1}, {"step": "CHCHCHC* → CCHCHC* + H*", "times": "1/5", "rev-vdW-DF2": [-0.25, 0.33, 10.8, 11.2, 11.5], "r²SCAN+rVV10": [-0.31, 0.3, 11.0, 11.4, 11.7], "optB88-vdW": [-0.21, 0.38, 10.2, 10.7, 11.1], "RPBE": [-0.23, 0.36, 10.4, 10.9, 11.3], "bonds_at_the_saddle": "C–H 1.57 Å", "log10_prefactor": 14.1}, {"step": "CCHCHC* → CHCHC* + C*", "times": "2/5", "rev-vdW-DF2": [0.54, 1.53, -2.7, 0.0, 2.0], "r²SCAN+rVV10": [0.39, 1.54, -2.8, 0.0, 1.9], "optB88-vdW": [0.56, 1.56, -3.1, -0.3, 1.7], "RPBE": [0.59, 1.58, -3.3, -0.4, 1.6], "bonds_at_the_saddle": "C–C 2.08 Å", "log10_prefactor": 13.5}, {"step": "CHCHC* → CHC* + CH*", "times": "2/5", "rev-vdW-DF2": [-0.07, 1.14, 2.0, 4.1, 5.5], "r²SCAN+rVV10": [-0.16, 1.19, 1.5, 3.6, 5.1], "optB88-vdW": [0.0, 1.17, 1.7, 3.8, 5.2], "RPBE": [-0.01, 1.18, 1.6, 3.7, 5.2], "bonds_at_the_saddle": "C–C 2.00 Å", "log10_prefactor": 14.1}, {"step": "CHC* → C2* + H*", "times": "2/5", "rev-vdW-DF2": [0.56, 1.32, 0.6, 2.9, 4.5], "r²SCAN+rVV10": [0.49, 1.31, 0.7, 2.9, 4.5], "optB88-vdW": [0.6, 1.36, 0.2, 2.6, 4.2], "RPBE": [0.59, 1.35, 0.3, 2.6, 4.2], "bonds_at_the_saddle": "C–H 1.63 Å", "log10_prefactor": 14.5}, {"step": "CH* → C* + H*", "times": "2/5", "rev-vdW-DF2": [0.28, 1.03, 3.5, 5.2, 6.4], "r²SCAN+rVV10": [0.17, 0.98, 3.9, 5.6, 6.8], "optB88-vdW": [0.35, 1.09, 2.8, 4.6, 5.9], "RPBE": [0.37, 1.1, 2.7, 4.5, 5.9], "bonds_at_the_saddle": "C–H 1.61 Å", "log10_prefactor": 14.2}, {"step": "cyclo[CCHCHCHCH]* + H* → (Cp)*", "rev-vdW-DF2": [-0.69, 0.45, 8.5, 9.4, 10.0], "r²SCAN+rVV10": [-0.66, 0.5, 8.0, 8.9, 9.6], "optB88-vdW": [-0.74, 0.44, 8.5, 9.4, 10.0], "RPBE": [-0.74, 0.44, 8.5, 9.4, 10.0], "bonds_at_the_saddle": "C–H 1.71 Å", "log10_prefactor": 13.3}, {"step": "(Cp)* + H* → CpH*", "rev-vdW-DF2": [0.63, 0.9, 3.4, 5.1, 6.3], "r²SCAN+rVV10": [0.73, 0.96, 2.8, 4.7, 5.9], "optB88-vdW": [0.55, 0.93, 3.2, 4.9, 6.2], "RPBE": [0.53, 0.89, 3.6, 5.3, 6.4], "bonds_at_the_saddle": "C–H 1.48 Å", "log10_prefactor": 13.1}, {"step": "CpH* → CpH(g)", "rev-vdW-DF2": [2.29, 2.29, -6.0, -1.8, 1.1], "r²SCAN+rVV10": [2.66, 2.66, -9.9, -5.1, -1.7], "optB88-vdW": [2.19, 2.19, -4.9, -1.0, 1.8], "RPBE": [0.8, 0.8, 9.9, 11.3, 12.2], "log10_prefactor": 18.3}, {"step": "2 C* → C2*", "times": "2/5", "rev-vdW-DF2": [0.73, 1.74, -5.2, -2.0, 0.2], "r²SCAN+rVV10": [0.9, 1.87, -6.6, -3.1, -0.7], "optB88-vdW": [0.69, 1.71, -4.9, -1.7, 0.5], "RPBE": [0.64, 1.68, -4.6, -1.5, 0.7], "bonds_at_the_saddle": "C–C 2.29 Å", "log10_prefactor": 13.3}, {"step": "Rh* → Rh(s)", "reaction_energy_eV": {"rev-vdW-DF2": -1.55, "r²SCAN+rVV10": -1.62, "optB88-vdW": -1.47, "RPBE": -1.36}}]}, {"dose": "CH3OH", "sum": "1/4 CH3OH(g) + 4/5 C2* → 1/5 CCHCHCHCCHCHC* + 1/4 CO(g)", "steps": [{"step": "CH3OH(g) → CH3OH*", "times": "1/4", "rev-vdW-DF2": [-0.66, 0.0, 5.2, 5.1, 5.1], "r²SCAN+rVV10": [-0.82, 0.0, 5.2, 5.1, 5.1], "optB88-vdW": [-0.7, 0.0, 5.2, 5.1, 5.1], "RPBE": [-0.03, 0.0, 1.8, 2.0, 2.2]}, {"step": "CH3OH* → CH2OH* + H*", "times": "1/4", "rev-vdW-DF2": [-0.13, 0.68, 6.4, 7.4, 8.1], "r²SCAN+rVV10": [-0.22, 0.65, 6.8, 7.7, 8.4], "optB88-vdW": [-0.04, 0.79, 5.2, 6.4, 7.3], "RPBE": [0.12, 0.89, 4.1, 5.5, 6.5], "bonds_at_the_saddle": "C–H 1.47 Å", "log10_prefactor": 13.4}, {"step": "CH2OH* → CHOH* + H*", "times": "1/4", "rev-vdW-DF2": [-0.22, 0.37, 10.1, 10.6, 10.9], "r²SCAN+rVV10": [-0.23, 0.31, 10.7, 11.1, 11.4], "optB88-vdW": [-0.12, 0.48, 9.0, 9.6, 10.1], "RPBE": [-0.21, 0.48, 8.9, 9.6, 10.1], "bonds_at_the_saddle": "C–H 1.53 Å", "log10_prefactor": 13.8}, {"step": "CHOH* → COH* + H*", "times": "1/4", "rev-vdW-DF2": [-0.88, 0.03, 13.0, 13.0, 13.0], "r²SCAN+rVV10": [-1.01, 0.0, 13.0, 13.1, 13.1], "optB88-vdW": [-0.78, 0.11, 12.2, 12.3, 12.3], "RPBE": [-0.8, 0.07, 12.6, 12.6, 12.7], "bonds_at_the_saddle": "C–H 1.32 Å", "log10_prefactor": 13.3}, {"step": "COH* → CO* + H*", "times": "1/4", "rev-vdW-DF2": [-0.71, 0.99, 3.8, 5.3, 6.4], "r²SCAN+rVV10": [-0.77, 1.05, 3.1, 4.8, 6.0], "optB88-vdW": [-0.72, 1.02, 3.5, 5.1, 6.2], "RPBE": [-0.72, 1.05, 3.1, 4.8, 6.0], "bonds_at_the_saddle": "O–H 1.34 Å", "log10_prefactor": 14.0}, {"step": "C2* + H* → CHC*", "times": "2/5", "rev-vdW-DF2": [-0.56, 0.76, 5.5, 6.9, 7.9], "r²SCAN+rVV10": [-0.49, 0.82, 4.8, 6.4, 7.4], "optB88-vdW": [-0.6, 0.76, 5.5, 6.9, 7.9], "RPBE": [-0.59, 0.76, 5.5, 6.9, 7.9], "bonds_at_the_saddle": "C–H 1.63 Å", "log10_prefactor": 13.6}, {"step": "C2* → 2 C*", "times": "2/5", "rev-vdW-DF2": [-0.73, 1.01, 2.3, 4.2, 5.5], "r²SCAN+rVV10": [-0.9, 0.97, 2.8, 4.5, 5.8], "optB88-vdW": [-0.69, 1.02, 2.2, 4.1, 5.4], "RPBE": [-0.64, 1.04, 2.0, 3.9, 5.2], "bonds_at_the_saddle": "C–C 2.29 Å", "log10_prefactor": 13.0}, {"step": "CO* → CO(g)", "times": "1/4", "rev-vdW-DF2": [2.1, 2.1, -5.7, -1.9, 0.7], "r²SCAN+rVV10": [2.3, 2.3, -7.8, -3.7, -0.8], "optB88-vdW": [2.0, 2.0, -4.6, -1.0, 1.5], "RPBE": [1.58, 1.58, -0.2, 2.7, 4.6], "log10_prefactor": 16.6}, {"step": "C* + H* → CH*", "times": "2/5", "rev-vdW-DF2": [-0.28, 0.74, 5.5, 6.9, 7.8], "r²SCAN+rVV10": [-0.17, 0.82, 4.7, 6.2, 7.3], "optB88-vdW": [-0.35, 0.74, 5.5, 6.9, 7.9], "RPBE": [-0.37, 0.73, 5.6, 7.0, 8.0], "bonds_at_the_saddle": "C–H 1.61 Å", "log10_prefactor": 13.4}, {"step": "CHC* + CH* → CHCHC*", "times": "2/5", "rev-vdW-DF2": [0.07, 1.21, 0.1, 2.3, 3.9], "r²SCAN+rVV10": [0.16, 1.35, -1.4, 1.2, 2.9], "optB88-vdW": [0.0, 1.17, 0.5, 2.7, 4.2], "RPBE": [0.01, 1.19, 0.3, 2.5, 4.1], "bonds_at_the_saddle": "C–C 2.00 Å", "log10_prefactor": 13.0}, {"step": "CHCHC* + C* → CCHCHC*", "times": "2/5", "rev-vdW-DF2": [-0.54, 0.99, 2.3, 4.2, 5.5], "r²SCAN+rVV10": [-0.39, 1.15, 0.7, 2.8, 4.3], "optB88-vdW": [-0.56, 1.0, 2.2, 4.1, 5.4], "RPBE": [-0.59, 0.99, 2.4, 4.2, 5.5], "bonds_at_the_saddle": "C–C 2.08 Å", "log10_prefactor": 12.9}, {"step": "CCHCHC* + H* → CHCHCHC*", "times": "1/5", "rev-vdW-DF2": [0.25, 0.58, 7.1, 8.2, 9.0], "r²SCAN+rVV10": [0.31, 0.62, 6.7, 7.8, 8.7], "optB88-vdW": [0.21, 0.58, 7.0, 8.1, 8.9], "RPBE": [0.23, 0.59, 7.0, 8.1, 8.9], "bonds_at_the_saddle": "C–H 1.57 Å", "log10_prefactor": 13.3}, {"step": "CHCHCHC* + CCHCHC* → CCHCHCHCCHCHC*", "times": "1/5", "rev-vdW-DF2": [-0.26, 1.11, 1.0, 3.1, 4.6], "r²SCAN+rVV10": [-0.2, 1.25, -0.5, 1.9, 3.6], "optB88-vdW": [-0.35, 0.99, 2.3, 4.2, 5.5], "RPBE": [-0.24, 0.99, 2.3, 4.2, 5.5], "bonds_at_the_saddle": "C–C 1.98 Å", "log10_prefactor": 12.9}]}]}, "competing_reactions": {"fastest_steps_of_each_reactant_and_ligand": {"Rh(cod)(Cp)*": [{"step": "Rh(cod)(Cp)* → Rh(cyclo[CCHCHCHCH])(cod)* + H*", "values": "as above"}, {"step": "Rh(cod)(Cp)* → Rh(cod)* + (Cp)*", "note": "Its top isn't a converged saddle, but is held where a learned potential's was.", "rev-vdW-DF2": [-2.05, 7.8, 8.6, 9.2], "r²SCAN+rVV10": [-2.19, 0.5, 7.6, 8.4, 9.0], "optB88-vdW": [-2.1, 0.4, 8.7, 9.3, 9.8], "RPBE": [-1.43, 0.6, 6.5, 7.5, 8.2], "log10_prefactor": 12.8}, {"step": "Rh(cod)(Cp)* → Rh(cyclo[CH2CH2CHCHCH2CHCHCH])(Cp)* + H*", "rev-vdW-DF2": [-1.56, 0.83, 5.7, 7.0, 8.0], "r²SCAN+rVV10": [-1.82, 0.88, 5.2, 6.6, 7.6], "optB88-vdW": [-1.47, 0.77, 6.3, 7.5, 8.4], "RPBE": [-0.27, 0.9, 5.0, 6.4, 7.5], "bonds_at_the_saddle": "C–H 1.56 Å", "log10_prefactor": 14.3}, {"step": "Rh(cod)(Cp)* → Rh(cod)Cp(g)", "rev-vdW-DF2": [1.54, 1.54, 1.6, 4.4, 6.3], "r²SCAN+rVV10": [1.93, 1.93, -2.5, 1.0, 3.5], "optB88-vdW": [1.51, 1.51, 2.0, 4.8, 6.6], "RPBE": [-0.18, 0.0, 13.0, 13.1, 13.1], "log10_prefactor": 18.0}], "CH3OH*": [{"step": "CH3OH* → CH3OH(g)", "rev-vdW-DF2": [0.66, 0.66, 9.6, 10.7, 11.4], "r²SCAN+rVV10": [0.82, 0.82, 7.9, 9.2, 10.1], "optB88-vdW": [0.7, 0.7, 9.2, 10.3, 11.1], "RPBE": [0.03, 0.03, 13.0, 13.1, 13.1], "log10_prefactor": 16.5}, {"step": "CH3OH* → CH2OH* + H*", "values": "as above"}, {"step": "CH3OH* → CH3O* + H*", "rev-vdW-DF2": [-0.2, 0.81, 6.1, 7.2, 8.0], "r²SCAN+rVV10": [-0.3, 0.86, 5.6, 6.8, 7.7], "optB88-vdW": [-0.15, 0.85, 5.7, 6.9, 7.8], "RPBE": [0.04, 0.93, 4.8, 6.1, 7.1], "bonds_at_the_saddle": "O–H 1.56 Å", "log10_prefactor": 14.3}], "cod*": [{"step": "cod* → cyclo[CH2CH2CHCHCH2CHCHCH]* + H*", "rev-vdW-DF2": [-0.63, 0.23, 11.5, 11.7, 11.9], "r²SCAN+rVV10": [-0.7, 0.22, 11.5, 11.7, 11.9], "optB88-vdW": [-0.54, 0.31, 10.6, 11.0, 11.3], "RPBE": [-0.46, 0.35, 10.1, 10.6, 11.0], "bonds_at_the_saddle": "C–H 1.33 Å", "log10_prefactor": 13.7}, {"step": "cod* → cod(g)", "values": "as above"}], "(Cp)*": [{"step": "(Cp)* → cyclo[CCHCHCHCH]* + H*", "rev-vdW-DF2": [0.69, 1.13, 2.8, 4.7, 6.0], "r²SCAN+rVV10": [0.66, 1.16, 2.6, 4.5, 5.9], "optB88-vdW": [0.74, 1.19, 2.3, 4.2, 5.6], "RPBE": [0.74, 1.19, 2.3, 4.2, 5.6], "bonds_at_the_saddle": "C–H 1.71 Å", "log10_prefactor": 14.7}, {"step": "(Cp)* → CHCHCHCHCH*", "rev-vdW-DF2": [0.36, 1.14, 1.6, 3.6, 5.0], "r²SCAN+rVV10": [0.31, 1.17, 1.3, 3.3, 4.8], "optB88-vdW": [0.44, 1.2, 0.9, 3.0, 4.5], "RPBE": [1.23, 0.6, 2.8, 4.3], "bonds_at_the_saddle": "C–C 1.99 Å", "log10_prefactor": 13.6}]}, "the_precursor_alone": {"about": "One dose and purge of the precursor on the clean face at 400 °C, in rev-vdW-DF2's simulation.", "gases_given_off_less_taken_up_per_nm2": {"H2(g)": 7.0, "Rh(cod)Cp(g)": -1.3}, "left_on_each_nm2": {"CCHCHC*": 4.2, "C*": 0.19}, "one_of_its_routes": "Rh(cod)Cp(g) → Rh(s) + 13/4 CCHCHC* + 21/4 H2(g)", "steps": [{"step": "Rh(cod)Cp(g) → Rh(cod)(Cp)*", "values": "as above"}, {"step": "Rh(cod)(Cp)* → Rh(cyclo[CCHCHCHCH])(cod)* + H*", "values": "as above"}, {"step": "Rh(cyclo[CCHCHCHCH])(cod)* → Rh(cod)* + cyclo[CCHCHCHCH]*", "values": "as above"}, {"step": "Rh(cod)* → Rh(cyclo[CH2CH2CHCHCH2CHCHCH])* + H*", "rev-vdW-DF2": [0.12, 0.98, 3.3, 4.9, 6.0], "r²SCAN+rVV10": [0.09, 0.9, 4.1, 5.5, 6.6], "optB88-vdW": [0.18, 1.06, 2.4, 4.2, 5.4], "RPBE": [0.2, 1.36, -0.8, 1.5, 3.2], "bonds_at_the_saddle": "C–H 1.18 Å", "log10_prefactor": 13.5}, {"step": "Rh(cyclo[CH2CH2CHCHCH2CHCHCH])* → Rh* + cyclo[CH2CH2CHCHCH2CHCHCH]*", "note": "Its top is the highest of several saddles.", "rev-vdW-DF2": [0.19, 1.14, 1.4, 3.3, 4.5], "r²SCAN+rVV10": [-0.02, 1.01, 2.8, 4.4, 5.5], "optB88-vdW": [0.3, 1.21, 0.6, 2.6, 4.0], "RPBE": [1.02, 1.96, -7.3, -4.0, -1.6], "bonds_at_the_saddle": "Rh–C 2.02 Å", "log10_prefactor": 13.3}, {"step": "cyclo[CH2CH2CHCHCH2CHCHCH]* → cyclo[CH2CHCHCHCH2CHCHCH]* + H*", "rev-vdW-DF2": [-0.43, 0.4, 9.9, 10.5, 10.9], "r²SCAN+rVV10": [-0.5, 0.38, 10.1, 10.6, 11.0], "optB88-vdW": [-0.34, 0.5, 8.9, 9.6, 10.2], "RPBE": [-0.25, 0.55, 8.4, 9.2, 9.8], "bonds_at_the_saddle": "C–H 1.48 Å", "log10_prefactor": 14.0}, {"step": "cyclo[CH2CHCHCHCH2CHCHCH]* → cyclo[CCHCH2CHCHCHCH2CH]* + H*", "rev-vdW-DF2": [0.06, 0.55, 8.6, 9.4, 10.0], "r²SCAN+rVV10": [0.03, 0.55, 8.5, 9.3, 9.9], "optB88-vdW": [0.13, 0.62, 7.8, 8.7, 9.4], "RPBE": [0.11, 0.61, 7.9, 8.8, 9.5], "bonds_at_the_saddle": "C–H 1.62 Å", "log10_prefactor": 14.2}, {"step": "cyclo[CCHCH2CHCHCHCH2CH]* → cyclo[CCCH2CHCHCHCH2CH]* + H*", "rev-vdW-DF2": [-0.12, 0.45, 9.4, 10.1, 10.5], "r²SCAN+rVV10": [-0.14, 0.46, 9.3, 10.0, 10.4], "optB88-vdW": [-0.06, 0.51, 8.8, 9.5, 10.1], "RPBE": [-0.08, 0.5, 8.9, 9.6, 10.1], "bonds_at_the_saddle": "C–H 1.57 Å", "log10_prefactor": 14.0}, {"step": "cyclo[CCCH2CHCHCHCH2CH]* → cyclo[CCCH2CHCHCCH2CH]* + H*", "rev-vdW-DF2": [-0.08, 0.58, 8.2, 9.0, 9.6], "r²SCAN+rVV10": [-0.11, 0.59, 8.0, 8.9, 9.5], "optB88-vdW": [0.08, 0.73, 6.6, 7.7, 8.5], "RPBE": [0.13, 0.79, 6.0, 7.2, 8.1], "bonds_at_the_saddle": "C–H 1.52 Å", "log10_prefactor": 14.1}, {"step": "cyclo[CCCH2CHCHCCH2CH]* → cyclo[CCCH2CHCHCCHCH]* + H*", "rev-vdW-DF2": [-0.29, 0.53, 9.0, 9.7, 10.3], "r²SCAN+rVV10": [-0.36, 0.49, 9.4, 10.1, 10.6], "optB88-vdW": [-0.18, 0.66, 7.6, 8.6, 9.3], "RPBE": [-0.19, 0.64, 7.9, 8.8, 9.5], "bonds_at_the_saddle": "C–H 1.49 Å", "log10_prefactor": 14.4}, {"step": "cyclo[CCCH2CHCHCCHCH]* → cyclo[CCCHCHCCHCHCH]* + H*", "rev-vdW-DF2": [-0.32, 0.69, 7.0, 8.1, 8.8], "r²SCAN+rVV10": [-0.42, 0.64, 7.4, 8.4, 9.2], "optB88-vdW": [-0.28, 0.76, 6.1, 7.4, 8.3], "RPBE": [-0.28, 0.75, 6.2, 7.5, 8.3], "bonds_at_the_saddle": "C–H 1.48 Å", "log10_prefactor": 14.1}, {"step": "cyclo[CCCHCHCCHCHCH]* → CCHCHCHCCHCHC*", "rev-vdW-DF2": [-0.56, 0.98, 3.1, 4.8, 6.1], "r²SCAN+rVV10": [-0.74, 0.96, 3.2, 4.9, 6.2], "optB88-vdW": [-0.52, 1.02, 2.5, 4.4, 5.7], "RPBE": [-0.53, 1.0, 2.8, 4.6, 5.9], "bonds_at_the_saddle": "C–C 1.95 Å", "log10_prefactor": 13.4}, {"step": "cyclo[CCHCHCHCH]* → CHCHCHCHC*", "rev-vdW-DF2": [-0.57, 0.85, 4.3, 5.8, 6.9], "r²SCAN+rVV10": [-0.67, 0.87, 4.1, 5.6, 6.7], "optB88-vdW": [-0.51, 0.9, 3.8, 5.4, 6.5], "RPBE": [-0.5, 0.89, 3.9, 5.4, 6.6], "bonds_at_the_saddle": "C–C 1.98 Å", "log10_prefactor": 13.3}, {"step": "CHCHCHCHC* → CCHCHCHC* + H*", "rev-vdW-DF2": [-0.23, 0.39, 10.6, 11.1, 11.6], "r²SCAN+rVV10": [-0.3, 0.35, 11.0, 11.5, 11.9], "optB88-vdW": [-0.21, 0.42, 10.2, 10.8, 11.3], "RPBE": [-0.27, 0.37, 10.8, 11.3, 11.7], "bonds_at_the_saddle": "C–H 1.50 Å", "log10_prefactor": 14.5}, {"step": "CCHCHCHC* → CHCHCHC* + C*", "times": "3/4", "rev-vdW-DF2": [0.58, 1.68, -4.7, -1.6, 0.5], "r²SCAN+rVV10": [0.44, 1.68, -4.7, -1.7, 0.5], "optB88-vdW": [0.71, 1.69, -4.8, -1.8, 0.4], "RPBE": [0.76, 1.72, -5.2, -2.0, 0.2], "bonds_at_the_saddle": "C–C 2.31 Å", "log10_prefactor": 13.1}, {"step": "Rh* → Rh(s)", "values": "as above"}, {"step": "CCHCHCHCCHCHC* → CHCHCHC* + CCHCHC*", "times": "5/4", "values": "as above"}, {"step": "CHCHCHC* → CCHCHC* + H*", "times": "2", "values": "as above"}, {"step": "C* + H* → CH*", "times": "1/2", "values": "as above"}, {"step": "CH* + C* → CHC*", "times": "1/4", "rev-vdW-DF2": [0.45, 1.33, -1.1, 1.3, 3.1], "r²SCAN+rVV10": [0.57, 1.42, -2.1, 0.5, 2.4], "optB88-vdW": [0.45, 1.31, -1.0, 1.5, 3.2], "RPBE": [0.42, 1.3, -0.8, 1.6, 3.3], "bonds_at_the_saddle": "C–C 2.29 Å", "log10_prefactor": 13.0}, {"step": "CHC* + CH* → CHCHC*", "times": "1/4", "values": "as above"}, {"step": "CCHCHCHC* + CHCHC* → CCHCHCHCCHCHC*", "times": "1/4", "rev-vdW-DF2": [-0.22, 1.1, 1.2, 3.2, 4.7], "r²SCAN+rVV10": [-0.16, 1.21, -0.1, 2.2, 3.8], "optB88-vdW": [-0.2, 1.08, 1.4, 3.4, 4.8], "RPBE": [-0.06, 1.16, 0.5, 2.7, 4.2], "bonds_at_the_saddle": "C–C 2.01 Å", "log10_prefactor": 12.9}, {"step": "2 H* → H2*, with no saddle by assumption", "times": "21/4", "note": "Many starts of H2* fell apart as they relaxed on the learned potential PET-MAD, so the simulation lets it split and rejoin with no saddle, beside any path that has one. DFT didn't test that.", "reaction_energy_eV": {"rev-vdW-DF2": 0.57, "r²SCAN+rVV10": 0.62, "optB88-vdW": 0.53, "RPBE": 0.53}}, {"step": "H2* → H2(g)", "times": "21/4", "rev-vdW-DF2": [9.4, 10.2, 10.7], "r²SCAN+rVV10": [0.65, 0.65, 7.4, 8.6, 9.3], "optB88-vdW": [0.39, 0.39, 10.3, 10.9, 11.3], "RPBE": [0.22, 0.22, 12.0, 12.3, 12.6], "log10_prefactor": 14.3}]}, "by_thermodynamics": {"about": "Each reactant's most favourable overall reaction by itself or with the film, whatever its rate, among the calculated solids and this network's gases, by rev-vdW-DF2's free energy at 300 °C.", "Rh(cod)Cp": {"reaction": "Rh(cod)Cp(g) → Rh(s) + 35/4 C(s) + 17/4 CH4(g)", "electronic energy, and free energy at 200, 300 and 400 °C with each gas at 1 bar, in eV": {"rev-vdW-DF2": [-5.31, -7.59, -8.02, -8.43], "r²SCAN+rVV10": [-5.47, -7.75, -8.17, -8.58], "optB88-vdW": [-5.5, -7.78, -8.2, -8.61], "RPBE": [-4.63, -6.91, -7.34, -7.74]}, "agreement": "The functionals agree on the sign at 300 °C, where they differ by up to 0.86 eV, or 11% of its mean size."}, "CH3OH": {"reaction": "CH3OH(g) → 1/4 CO2(g) + 3/4 CH4(g) + 1/2 H2O(g)", "electronic energy, and free energy at 200, 300 and 400 °C with each gas at 1 bar, in eV": {"rev-vdW-DF2": [-0.68, -0.99, -1.04, -1.09], "r²SCAN+rVV10": [-0.7, -1.01, -1.06, -1.11], "optB88-vdW": [-0.68, -0.99, -1.04, -1.1], "RPBE": [-0.78, -1.09, -1.15, -1.2]}, "agreement": "The functionals agree on the sign at 300 °C, where they differ by up to 0.11 eV, or 10% of its mean size."}}, "decomposition_in_the_gas": {"method": "Single points in Gaussian bases in our DFT code, on PBE0-D3(BJ) structures, for the single steps that a search with the learned potential OrbMol-v2 found likeliest. Saddles have transition-state theory's rates, and bonds that break without one a ceiling, from rejoining at every collision. The rates are for 10 Pa of the vapour in 100 Pa of N2, and are forward ones alone, so less is lost where the products rejoin. Surfaces, chains and routes of several steps aren't counted, and can be far faster. Against 5 measured rates of silanes' and aluminium alkyls' eliminations at high pressure, the rates were off by a mean factor of 18.1 in ωB97M-V, 19.8 in PBE0-D3(BJ) and 86.0 in r²SCAN-D4. As free-energy barriers, in ωB97M-V, 8 differences between them of over 0.2 eV (0.68 on average) were 29% off, and 100% had the right sign. So ωB97M-V missed our pass mark (tenfold, with differences under 50% off and 85% right in sign). No transition metal's rate was checked, nor the slowing at low pressure. These rates aren't in the simulation.", "Rh(cod)Cp": {"fastest_at_400_°C": "Rh(cod)Cp → RhCp + cod", "doubts": ["A cyclic diene can pass its hydrogens to the metal and on to another ligand, or lose them as H2, in several steps, which the total lacks.", "Some of these results are doubtful; see the notes after them."], "log10 of a ceiling on the calculated channels' forward rate per second at 200, 300 and 400 °C": {"ωB97M-V": [-16.3, -9.9, -5.5], "PBE0-D3(BJ)": [-18.6, -11.9, -7.1], "r²SCAN-D4": [-21.1, -14.0, -8.9], "ωB97M(2)": [-23.5, -15.9, -10.6], "CCSD(T)": [-22.4, -15.0, -9.7]}, "notes_on_the_results": {"doubts": ["The fastest channel, Rh(cod)Cp → RhCp + cod, needs a change of spin, so its real rate may be lower by many powers of ten.", "ωB97M-V's energy of Rh(cod)Cp → RhCp + cod is 55 kJ/mol below CCSD(T)'s 396 (both electronic), so the main value is unsure."]}}, "CH3OH": {"fastest_at_400_°C": "CH3OH → CH3 + OH", "log10 of a ceiling on the calculated channels' forward rate per second at 200, 300 and 400 °C": {"ωB97M-V": [-27.2, -20.1, -15.0], "PBE0-D3(BJ)": [-26.3, -19.3, -14.4], "r²SCAN-D4": [-24.5, -17.9, -13.2], "ωB97M(2)": [-27.5, -20.3, -15.2], "CCSD(T)": [-26.8, -19.7, -14.8]}}}}, "simulated_growth": {"about": "Simulated every 25 °C. Growth is the metal's atoms a nm² in the last cycle, and counts from 0.15. It's unlimited, as in chemical vapour deposition, if it's over 30 or if a dose of the precursor by itself still deposits over a quarter as much after 200 to 1,900 s of it, on the shared steps, which lack any traps or routes that this cycle's add. That deposit may then still be changing, by tenfold or more. What one reactant deposits otherwise is named at about that share, and etching is a net loss of the metal. Such rates assume an endless supply of gas. Self-limited growth needn't be saturated, since the cycle may clear the residues that stop a reactant by itself. A window is where growth is self-limited, the metal's share of the deposit is within 9 at.% of the film's, the precursor doesn't go on depositing with its residues, and no foreign solid is named. One is named only if it's favoured at the end of every dose (in unlimited growth, of the precursor's), among the elements and the incomplete set of compounds, nearly all binary, that were calculated. The face also has to hold over one atom a nm² of each of its foreign elements, even if only in whole ligands, so a solid may be favoured within a window too. Of several, the one that gains most for each of its atoms is named, though another may be more stable. All four functionals put every checked deposition from a halide, a carbonyl or RuO4 too far uphill, by about half of its enthalpy's mean size, so a lack of growth, or etching, may be false even where they agree.", "doubt": "The precursor's carbon has no sink in the model's main runs, so any that stays shuts the face, and limits the growth by assumption. A lack of deposition by the precursor alone, or a window's upper end, is therefore no sign that it's stable. In the other limit, if its carbon can also become graphite with no barrier, which may be too easy, the precursor alone first goes on depositing at 375 °C in rev-vdW-DF2. Only bare C atoms and chains become graphite, so any other fragments can jam the face, and delay that by over 100 K.", "rev-vdW-DF2": {"outcomes": {"50 to 650 °C": "no growth of Rh, with solid C favoured"}, "°C": [100, 150, 200, 250, 300, 350, 400], "Rh in a cycle": [0, 0, 0, 0, 0, 0, 0], "Rh from the precursor alone, with no sink for its carbon": [0, 0, 0, 0, 0, 0, 0], "Rh from the precursor alone, if its residues can form solids, and its carbon graphite, with no barrier": [0, 0, 0, 0, 0, 0, 1.6], "C left in broken ligands by its first dose": [8.2, 8.2, 9.7, 18, 18, 18, 17], "at_400_°C_where_the_cycles_give_no_growth": {"left_on_each_nm2": {"CCHCHC*": 4.4}, "most_limiting_step": "C2H2* → C2H2(g), in the dose and purge of CH3OH. Its barrier on the bare face is 2.86 eV. Made ten times faster both ways, it raises the growth a few cycles later from 1.1e-05 to 2.4e-05, the most of 28 tried that pile up no residue. Over the last 20 of 200 more cycles the mean growth is 7.6e-05 with that haste, and 1.1e-05 without."}}, "r²SCAN+rVV10": {"outcomes": {"50 to 650 °C": "no growth of Rh, with solid C favoured"}, "°C": [100, 150, 200, 250, 300, 350, 400], "Rh in a cycle": [0, 0, 0, 0, 0, 0, 0], "Rh from the precursor alone, with no sink for its carbon": [0, 0, 0, 0, 0, 0, 0], "Rh from the precursor alone, if its residues can form solids, and its carbon graphite, with no barrier": [0, 0, 0, 0, 0, 0, 0.73], "C left in broken ligands by its first dose": [8.3, 8.7, 10, 18, 18, 18, 18], "at_400_°C_where_the_cycles_give_no_growth": {"left_on_each_nm2": {"CCHCHC*": 4.4}}}, "optB88-vdW": {"outcomes": {"50 to 600 °C": "no growth of Rh, with solid C favoured", "625 to 650 °C": "unlimited growth, with solid C favoured"}, "°C": [100, 150, 200, 250, 300, 350, 400], "Rh in a cycle": [0, 0, 0, 0, 0, 0, 0], "Rh from the precursor alone, with no sink for its carbon": [0, 0, 0.023, 0, 0, 0, 0], "Rh from the precursor alone, if its residues can form solids, and its carbon graphite, with no barrier": [0, 0, 0.023, 0, 0, 0.0087, 0.7], "C left in broken ligands by its first dose": [8.4, 8.6, 9.2, 18, 18, 18, 18], "at_400_°C_where_the_cycles_give_no_growth": {"left_on_each_nm2": {"CCHCHC*": 4.3, "CCHCHCHCCHCHC*": 0.066}}}, "RPBE": {"outcomes": {"50 to 650 °C": "no growth of Rh"}, "°C": [100, 150, 200, 250, 300, 350, 400], "Rh in a cycle": [0, 0, 0, 0, 0, 0, 0], "Rh from the precursor alone, with no sink for its carbon": [0, 0, 0, 0, 0, 0, 0], "Rh from the precursor alone, if its residues can form solids, and its carbon graphite, with no barrier": [0, 0, 0, 0, 0, 0, 0], "C left in broken ligands by its first dose": [0, 0, 0, 0, 0, 0, 0], "at_400_°C_where_the_cycles_give_no_growth": {"left_on_each_nm2": {}, "most_limiting_step": "Rh(cod)(Cp)* → Rh(cyclo[CCHCHCHCH])(cod)* + H*, in the dose and purge of Rh(cod)Cp. Its barrier on the bare face is 0.65 eV. Made ten times faster both ways, it raises the growth a few cycles later from 6.8e-06 to 4.7e-05, the most of 38 tried that pile up no residue. Over the last 20 of 200 more cycles the mean growth is 5.3e-05 with that haste, and 6.8e-06 without."}}, "rev-vdW-DF2, if every adsorbate crowds every other": {"50 to 650 °C": "no growth of Rh, with solid C favoured"}}, "one_simulated_cycle": {"about": "Cycle 96 of rev-vdW-DF2's simulation at 400 °C, on each nm². Only the largest amounts are given.", "doses": [{"dose": "Rh(cod)Cp", "gases_given_off_less_taken_up": {}, "left_after_its_purge": {"CCHCHC*": 4.4}}, {"dose": "CH3OH", "gases_given_off_less_taken_up": {"H2(g)": 0.038, "CH3OH(g)": -0.023, "CO(g)": 0.015, "HCHO(g)": 0.0077}, "left_after_its_purge": {"CCHCHC*": 4.4}}]}, "simulated_window_up_to_400_°C": {"rev-vdW-DF2": "none", "r²SCAN+rVV10": "none", "optB88-vdW": "none", "RPBE": "none", "agreement": "No functional has one.", "rev-vdW-DF2, if every adsorbate crowds every other": "none"}}